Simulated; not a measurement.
{"formula": "Sc4WRu5", "space_group": "P4/mmm", "property": "electric field gradients and quadrupole couplings", "method": {"name": "r²SCAN", "program": "dft", "known_error": "In our tests on 74 crystals, 83 quadrupole couplings of various elements lay typically 10% from the measured ones, and within 25% four times in five, though small ones can be far off."}, "notes": ["The gradients are for atoms at rest. Vzz is the tensor's principal value of largest size. A coupling is the size of eQVzz/h, for the isotope's tabulated quadrupole moment Q (Stone, IAEA, INDC(NDS)-0833, 2021). A site's number counts its element's sites in the structure's order.", "Spin–orbit coupling is left out, which can move the gradients at and beside W. In our tests it moved some heavy elements' by next to nothing, and Bi's in Bi₂Se₃ by over half.", "We haven't compared a gradient at W with measurement, so the known error doesn't cover it."], "caution": "Some of these results are doubtful; see the notes after them.", "structure": {"cell": {"a": 3.155, "c": 16.071}, "sites": [["Sc", "2g", 0, 0, 0.2033], ["Sc", "2g", 0, 0, 0.4005], ["W", "1a", 0, 0, 0], ["Ru", "1d", 0.5, 0.5, 0.5], ["Ru", "2h", 0.5, 0.5, 0.0912], ["Ru", "2h", 0.5, 0.5, 0.297]], "relaxed_in": "r²SCAN", "starting_structure": "a calculated one from the Alexandria database"}, "values": {"sites": {"Sc1": {"Vzz_1e21_V_per_m2": 0.34, "asymmetry": 0.0, "Vzz_axis": "along c", "isotope": "45Sc", "quadrupole_coupling_size_MHz": 1.81, "highest_NQR_line_MHz": 0.387}, "Sc2": {"Vzz_1e21_V_per_m2": 0.21, "asymmetry": 0.0, "Vzz_axis": "along c", "isotope": "45Sc", "quadrupole_coupling_size_MHz": 1.13, "highest_NQR_line_MHz": 0.242}, "W": {"Vzz_1e21_V_per_m2": -0.01}, "Ru1": {"Vzz_1e21_V_per_m2": -0.94, "asymmetry": 0.0, "isotope": "101Ru", "quadrupole_coupling_size_MHz": 10.4, "highest_NQR_line_MHz": 3.13}, "Ru2": {"Vzz_1e21_V_per_m2": -4.82, "asymmetry": 0.0, "isotope": "101Ru", "quadrupole_coupling_size_MHz": 53.6, "highest_NQR_line_MHz": 16.1}, "Ru3": {"Vzz_1e21_V_per_m2": 1.31, "asymmetry": 0.0, "isotope": "101Ru", "quadrupole_coupling_size_MHz": 14.6, "highest_NQR_line_MHz": 4.38}}}, "ground_state": {"method": "r²SCAN", "program": "dft", "energy_above_hull_meV_per_atom": 70, "magnetic_order": "none"}, "notes_on_the_results": {"notes": ["At Sc1, a coarser mesh of k-points changes the gradient by 6%.", "At W, Ru1, Ru2 and Ru3, a coarser mesh of k-points may change the gradient by up to a quarter, or by 0.04 × 10²¹ V/m² where it is small.", "At W the asymmetry comes out as 0.00. Only Vzz is given as a value, and it shows only that the gradient is near zero, since in a metal so small a one may be mostly the k-mesh's noise."]}, "run_times": {"this_property": ["r²SCAN single point with electric field gradients (10 atoms, 2,592 k-points): 18 s on 16 vCPUs (AMD EPYC).", "r²SCAN single point with electric field gradients (10 atoms, 1,176 k-points): 29 s on 4 vCPUs (AMD EPYC).", "Together these used 6.7 vCPU-minutes."]}}